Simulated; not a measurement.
{"formula": "LiTaO3", "space_group": "P-1", "property": "Seebeck coefficient against doping and temperature", "of": {"carriers": "holes"}, "method": {"name": "Boltzmann equation at a constant relaxation time, on r²SCAN's bands with spin–orbit coupling", "program": "The DFT code and BoltzTraP2 26.3.1", "known_error": "In our only tests with gaps over 1 eV in r²SCAN, on three oxides and TiCoSb, whose gaps reach 2.2 eV, it fell short of all 14 measured coefficients, typically by a third."}, "notes": ["BoltzTraP2 interpolated the bands from 437 k-points that symmetry leaves distinct, and misses further points near the edges by about 1 meV.", "Each mass is that of one parabolic band with as many holes and the same conductivity or Seebeck coefficient.", "The values without an axis are for grains of all orientations side by side. In so low a symmetry the axes are the conductivity's principal ones, which are found anew at each doping and temperature.", "While one sign of carrier conducts, the coefficient depends on how the relaxation time changes with energy, and not on its length. The second set of values has scattering in proportion to the density of states, which in doped crystals missed measurements by more, nearly always falling short, and sometimes had the wrong sign.", "Doping only moves the Fermi level in the static crystal's bands, which is crude at 10²¹ per cm³. Phonon drag and polarons are left out, and whether the crystal can be so doped or so heated isn't calculated.", "The remaining notes are on the crystal's structure and ground state.", "In a wide-gap oxide of Ti, V, Nb, Ta, Mo or W, the gap in r²SCAN is typically 0 to 15% below the measured edge of absorption, by our tests."], "caution": "Some of these results are doubtful; see the notes after them.", "values": {"net_doping_per_cm3": [1e+18, 1e+19, 1e+20, 1e+21], "seebeck_coefficient_microvolt_per_K": {"300 K": [712, 514, 318, 136], "600 K": [790, 591, 393, 200], "900 K": [832, 634, 436, 240]}, "seebeck_coefficient_with_scattering_by_density_of_states_microvolt_per_K": {"300 K": [636, 439, 248, 93], "600 K": [738, 540, 343, 156], "900 K": [787, 589, 391, 197]}, "seebeck_coefficient_by_axis_microvolt_per_K": {"best conducting": {"300 K": [713, 515, 319, 134], "600 K": [784, 586, 388, 193], "900 K": [822, 624, 426, 228]}, "second": {"300 K": [711, 513, 317, 138], "600 K": [792, 594, 396, 203], "900 K": [838, 639, 441, 245]}, "third": {"300 K": [693, 495, 302, 141], "600 K": [834, 636, 440, 258], "900 K": [900, 702, 505, 311]}}, "conductivity_over_relaxation_time_1e18_per_ohm_m_s": {"300 K": [0.014, 0.14, 1.3, 12], "600 K": [0.01, 0.1, 1.0, 9.4], "900 K": [0.008, 0.08, 0.79, 7.5]}, "conductivity_over_relaxation_time_by_axis_1e18_per_ohm_m_s": {"best conducting": {"300 K": [0.027, 0.27, 2.7, 24], "600 K": [0.02, 0.2, 2.0, 18], "900 K": [0.015, 0.15, 1.5, 14]}, "second": {"300 K": [0.012, 0.12, 1.1, 10], "600 K": [0.0089, 0.088, 0.88, 8.2], "900 K": [0.007, 0.07, 0.7, 6.6]}, "third": {"300 K": [0.0021, 0.021, 0.2, 1.6], "600 K": [0.0017, 0.017, 0.17, 1.7], "900 K": [0.0018, 0.018, 0.18, 1.8]}}, "fermi_level_below_the_valence_band_top_eV": {"300 K": [-0.15, -0.09, -0.03, 0.05], "600 K": [-0.36, -0.24, -0.12, 0.01], "900 K": [-0.59, -0.41, -0.23, -0.05]}, "conductivity_mass_in_electron_masses": {"300 K": [2.1, 2.1, 2.1, 2.4], "600 K": [2.7, 2.7, 2.8, 3.0], "900 K": [3.5, 3.5, 3.6, 3.8]}, "seebeck_mass_in_electron_masses": {"300 K": [5.4, 5.4, 5.4, 5.3], "600 K": [5.0, 5.0, 4.9, 4.8], "900 K": [4.6, 4.6, 4.6, 4.5]}, "highest_power_factor_over_relaxation_time_1e10_W_per_m_K2_s": {"300 K": 23, "600 K": 37, "900 K": 43}, "doping_at_that_power_factor_per_cm3": {"300 K": 7e+20, "600 K": 1e+21, "900 K": 1e+21}, "seebeck_coefficient_at_that_power_factor_microvolt_per_K": {"300 K": 164, "600 K": 200, "900 K": 240}, "gap_of_these_bands_eV": 4.77}, "structure": {"cell": {"a": 5.082, "b": 5.159, "c": 5.316, "alpha": 77.25, "beta": 64.97, "gamma": 79.41}, "sites": [["Li", "2i", 0.2043, 0.4563, 0.1637], ["Ta", "2i", 0.3287, 0.0209, 0.8138], ["O", "2i", 0.0268, 0.7714, 0.9433], ["O", "2i", 0.3308, 0.1974, 0.4553], ["O", "2i", 0.4552, 0.7588, 0.1064]], "relaxed_in": "r²SCAN", "starting_structure": "a calculated one from the Alexandria database"}, "ground_state": {"method": "r²SCAN", "program": "dft", "energy_above_hull_meV_per_atom": 63, "magnetic_order": "none"}, "notes_on_the_results": {"notes": ["The bands have a gap of 4.77 eV, against a gap of 4.79 eV without spin–orbit coupling.", "Within 0.3 eV of their top, the valence bands have maxima at a point near k = (0.23, 0.04, 0.31) (2 valleys), at a point near k = (0.24, 0.03, −0.18) (2 valleys, 0.02 eV lower), at the zone-boundary point k = (0, 0.5, 0) (one valley, 0.08 eV lower), at a point near k = (−0.17, 0.06, 0.31) (2 valleys, 0.21 eV lower) and further off at other points. Here k is in the reciprocal axes of the conventional cell. Valleys with a barrier of under 15 meV between them count as one.", "The highest power factor is sought among the dopings of 10¹⁷ to 10²¹ per cm³ that give the coefficient the carriers' own sign, and leave the Fermi level within 0.5 eV of the gap. At 600 and 900 K it is still rising at one of those limits.", "The remaining notes are on the crystal's structure and ground state.", "The crystal lies 63 meV per atom above another structure of this formula, a measured one (COD 2101846) in space group R3c."]}, "run_times": {"this_property": ["r²SCAN+SOC single point with band energies, 2 runs (10 atoms, 80 k-points): 11 s (bands at 170 k-points) and 28 s (bands at 307 k-points) on 16 vCPUs.", "BoltzTraP2, band interpolation and Boltzmann transport (10 atoms, 11 bands, 437 irreducible k-points): 6 s on 4 vCPUs (AMD EPYC).", "BoltzTraP2, band interpolation and search for valleys (10 atoms, 11 bands, 437 irreducible k-points): 3 s on 4 vCPUs (AMD EPYC).", "Together these used 11 vCPU-minutes."]}}